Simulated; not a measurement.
{"formula": "Cu5Al", "space_group": "Cmmm", "property": "relaxed structure and formation energy", "method": {"name": "r²SCAN", "program": "dft", "known_error": "On alloys and other crystals with few anions or none in our tests, it missed measured formation enthalpies by 0.05 eV per atom and volumes by 1.5% on average. Its competing phases and elements may have used any of our builds. Put on one zero, their energies agreed within 0.13 meV per atom in nine of ten, but about one magnetic run in fifty ended in another state."}, "notes": ["A learned potential took the relaxation's first steps, and DFT finished it. No distortion of lower symmetry was looked for, except any that an order of spins or orbitals brings, so the crystal may be unstable against one.", "The hull is built from a list of measured and predicted phases of these elements, in the same method. Most of those were relaxed by a learned potential and then loosely by DFT, which in a few left the potential's cell as it was.", "In our tests the cohesive energies of 22 transition metals missed by 0.4 eV per atom on average, and a compound carries its elements' errors in proportion.", "The states at the Fermi level are averaged over about 0.1 eV.", "A label such as Cu1 counts that element's sites, in the structure's order.", "The formation energy is relative to fcc Cu and fcc Al."], "values": {"formation_energy_eV_per_atom": -0.128, "energy_above_hull_meV_per_atom": 9, "cohesive_energy_eV_per_atom": 3.97, "band_gap_eV": 0.0, "states_at_fermi_level_per_eV_per_atom": 0.29, "unenhanced_sommerfeld_coefficient_mJ_per_K2_per_mol_of_atoms": 0.68, "density_g_per_cm3": 8.04, "volume_Å3_per_atom": 11.86, "magnetic_order": "none", "dimensions_of_bonding": 3, "is_polar": false, "nearest_neighbours_Å": {"Cu–Cu": 2.53, "Cu–Al": 2.56}, "neighbours": {"Cu1": "8 Cu (4 at 2.56 and 4 at 2.57 Å) and 4 Al at 2.57 Å [cuboctahedron]", "Cu2": "10 Cu (2 at 2.53, 2 at 2.54 and 6 at 2.57 Å) and 2 Al at 2.57 Å [cuboctahedron]", "Cu3": "10 Cu (2 at 2.54, 4 at 2.56 and 4 at 2.57 Å) and 2 Al at 2.56 Å [cuboctahedron]", "Al": "12 Cu (4 at 2.56 and 8 at 2.57 Å) [cuboctahedron]"}, "shortest_distances_of_other_pairs_Å": {"Al–Al": 3.63}, "lowest_mixture_of_other_formulas": [{"formula": "Cu10Al3", "space_group": "P6_3/m", "share_of_atoms": 0.722, "formation_energy_eV_per_atom": -0.188, "structure_is_by_analogy": true}, {"formula": "Cu", "share_of_atoms": 0.278}], "energy_above_that_mixture_meV_per_atom": 8}, "structure": {"cell": {"a": 3.629, "b": 10.814, "c": 3.627}, "sites": [["Cu", "2a", 0, 0, 0], ["Cu", "4i", 0, 0.3313, 0], ["Cu", "4j", 0, 0.1665, 0.5], ["Al", "2c", 0.5, 0, 0.5]], "relaxed_in": "r²SCAN", "before_relaxation": {"source": "a calculated one from the Alexandria database", "space_group": "Cmmm", "cell": {"a": 3.726, "b": 10.835, "c": 3.653}, "sites": [["Cu", "2a", 0, 0, 0], ["Cu", "4i", 0, 0.3317, 0], ["Cu", "4j", 0, 0.1665, 0.5], ["Al", "2c", 0.5, 0, 0.5]]}}, "notes_on_the_results": {"notes": ["The crystal lies 9 meV per atom above another structure of this formula, one from Alexandria in space group P-62m. That structure has a formation energy of −0.137 eV per atom and 11.8 Å³ per atom, and is listed with 6 atoms in its primitive cell. On its own mesh of k-points, that structure's gap is zero in r²SCAN.", "No lower state came from starting with parallel spins."]}, "run_times": {"relaxation_and_ground_state": ["The learned potential PET-MAD, first guess at the structure, which DFT may not use (6 atoms): 9 s on 4 vCPUs (AMD EPYC).", "r²SCAN single point, 5 runs (6 atoms): from 5 s (160 k-points, spin-polarised) to 18 s (1,200 k-points) on 4 vCPUs (Intel Xeon), summing to 56 s.", "r²SCAN relaxation (6 atoms, 540 k-points, 8 steps): 23 s on 4 vCPUs (Intel Xeon).", "r²SCAN relaxation (6 atoms, 1,200 k-points, 6 steps): 15 s on 16 vCPUs (Intel Xeon).", "r²SCAN single point with band energies (6 atoms, 648 k-points, bands at 485 k-points): 9 s on 16 vCPUs (Intel Xeon).", "Together these used 12 vCPU-minutes."]}}